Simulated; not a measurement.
{"formula": "Li4Ta3NbO12", "space_group": "R3", "property": "core-level binding energy in X-ray photoemission", "of": {"line": "Nb 3d5/2"}, "method": {"name": "HSE06 without the valence electrons' spin–orbit coupling, with a core electron taken out of one atom in a supercell of 80 atoms, and the valence electrons relaxed (ΔSCF)", "program": "dft", "known_error": "In our tests without moments, this calculation in HSE06 put 15 measured lines of elements past Ti too low by 0.4 to 2.8 eV, so only differences between one element's crystals should be set against measurements."}, "notes": ["The hole leaves the supercell charged. The DFT code adds 0.47 eV for its periodic images, with the electrons' permittivity of 4.7 that it gives in r²SCAN.", "Counted from the valence band's top, an energy tells as much of that top as of the atom's charge, and a spectrum that is counted from the Fermi level would lie higher.", "The energies are the calculation's own, with no measured line to set their scale. In the supercell, the DFT code's search for a lower state of the electrons was off. Satellites, vibrations and surfaces are left out.", "The remaining notes are on the crystal's structure and ground state.", "In a wide-gap oxide of Ti, V, Nb, Ta, Mo or W, the gap in r²SCAN is typically 0 to 15% below the measured edge of absorption, by our tests."], "structure": {"cell": {"a": 5.136, "c": 27.638}, "sites": [["Li", "3a", 0, 0, 0], ["Li", "3a", 0, 0, 0.2489], ["Li", "3a", 0, 0, 0.4987], ["Li", "3a", 0, 0, 0.7482], ["Ta", "3a", 0, 0, 0.1405], ["Ta", "3a", 0, 0, 0.3905], ["Ta", "3a", 0, 0, 0.8904], ["Nb", "3a", 0, 0, 0.6402], ["O", "9b", 0.0459, 0.7025, 0.3567], ["O", "9b", 0.0469, 0.3439, 0.1067], ["O", "9b", 0.0469, 0.3436, 0.6066], ["O", "9b", 0.0471, 0.703, 0.8567]], "relaxed_in": "r²SCAN", "starting_structure": "an ordered model of a disordered alloy, made by putting other elements into a structure from the Materials Project or the Crystallography Open Database and relaxing it with the learned potential PET-OMat"}, "values": {"binding_energy_from_the_valence_band_top_eV": 202.88, "counted_from": "the valence band's top"}, "ground_state": {"method": "r²SCAN", "program": "dft", "energy_above_hull_meV_per_atom": 1, "magnetic_order": "none"}, "notes_on_the_results": {"notes": ["The same calculation in plain r²SCAN gives 204.63 eV. Part of that difference is the core's own, and alike in all of the element's crystals."]}, "run_times": {"this_property": ["HSE06 single point (20 atoms, 36 k-points): 23 s on 16 vCPUs (AMD EPYC).", "r²SCAN DFPT permittivity and Born charges with their ground state (20 atoms, 49 k-points, further k-points of its own for the field's response): 15 s on 16 vCPUs (AMD EPYC).", "pydefect, image-charge correction: 1 s on 4 vCPUs (AMD EPYC).", "HSE06 ΔSCF core-level binding energy from a ground state and a spin-polarised core-hole run (80 atoms, 9 k-points): 28 min on 16 vCPUs (AMD EPYC).", "r²SCAN single point (20 atoms, 36 k-points): 9 s on 4 vCPUs (AMD EPYC).", "r²SCAN ΔSCF core-level binding energy from a ground state and a spin-polarised core-hole run (80 atoms, 9 k-points): 78 s on 16 vCPUs (AMD EPYC).", "Together these used 7.9 vCPU-hours."]}}